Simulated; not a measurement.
{"reaction": "Ba(dmae)2 → Ba(dmae) + dmae", "what": "Loss of dmae from bis(2-dimethylaminoethoxo)barium as a radical, in the gas", "ligands": {"dmae": "2-dimethylaminoethoxo"}, "about": "Each species is calculated as one uncharged molecule in vacuum, in its lowest form found, whatever its form in a real solid, liquid or vapour. Molecules are chosen to fill series, and some have never been made.", "series": ["Loss of dmae from M(dmae)2 as a radical, in the gas", "Loss of X from BaX2 as a radical, in the gas"], "method": {"program": "The DFT code, in Gaussian basis sets, with all electrons and scalar relativity (X2C).", "structures": "Shapes, conformers and spins were searched with the learned potential OrbMol-v2. The lowest few of each spin were then relaxed in PBE0-D3(BJ), which also gave the harmonic vibrations. That used x2c-TZVPPall on C and H, and the energies' basis on other atoms.", "energies": "Single points on those structures, each with a search for lower electronic states, in x2c-TZVPPall (quadruple zeta from K on) with added diffuse functions, and with no counterpoise correction. Open shells are unrestricted, and so is a singlet where that lowers it. Each species has the spin that is lowest in ωB97M-V, which is the main method. ωB97M(2) is a double hybrid.", "CCSD(T)": "On restricted Hartree–Fock orbitals, in x2c-TZVPPall, plus MP2's change on going to x2c-QZVPPall with added diffuse functions. Hf to Hg instead have cc-pwCVTZ-PP and cc-pwCVQZ-PP, with core potentials. The valence is correlated, with any shells just under it, and the rest is frozen. It isn't extrapolated to a complete basis.", "thermal_terms": "An ideal gas at 1 bar, of rigid rotors with PBE0-D3(BJ)'s unscaled harmonic vibrations. The entropy of modes under about 100 cm⁻¹ is damped by Grimme's formula. Only one conformer counts, so entropies and free energies of floppy molecules are rough. All the methods share these terms, and the spin–orbit shift.", "charges_and_bond_orders": "Intrinsic charges and spin populations come from the DFT code's own form of intrinsic atomic orbitals, and bond orders are Wiberg–Mayer indices in similar orbitals.", "spin_orbit_coupling": "Its shift is that of self-consistent two-component PBE0, in a triple-zeta basis with spin–orbit core potentials on heavy atoms. A light degenerate radical has its first-order lowering instead, and a free F, Cl or Br atom has its hydride's shift plus that lowering (an atom's from the DFT code's built-in PBE atom)."}, "check_against_measurements": "This reaction counts as unchecked, as the check had too few cases like it. On 36 measured main-group bond enthalpies (nearly all to H, halogens or alkyls, and none of them to Ga or In), ωB97M-V is off by a mean of 10 kJ/mol (3.1%), and passes the marks that were set beforehand.", "check_of_the_search": "Of 139 random reactions that were searched again, with 2.5 times the effort and other random starts, 0 of 263 species and 2 of 32 saddles came out over 4 kJ/mol lower. The largest fall in a barrier was 41 kJ/mol (13%). The reaction enthalpies moved by a mean of 0.1 kJ/mol (0.04%). That leaves out 1 whose repeat hadn't ended.", "products_less_reactants": {"enthalpy_at_298_K_kJ_per_mol": {"ωB97M-V": 438.2, "PBE0-D3(BJ)": 401.6, "r²SCAN-D4": 390.6, "ωB97M(2)": 427.3, "CCSD(T)": 436.9}, "agreement": "The 5 values agree on its sign. They span 48 kJ/mol, or 11% of ωB97M-V's.", "its_parts_kJ_per_mol": {"ωB97M-V electronic energy": 445.2, "spin–orbit shift": 0.4, "PBE0-D3(BJ) zero-point energy": -6.7, "heating to 298 K": -0.7}, "PBE0-D3(BJ)_entropy_at_298_K_J_per_mol_K": 211, "ωB97M-V_Gibbs_energy_at_1_bar_kJ_per_mol": {"298 K": 375, "500 K": 329, "700 K": 284}, "D3(BJ)_dispersion's_part_of_PBE0's_value_kJ_per_mol": 20.8}, "the_broken_bond_in_PBE0-D3(BJ)": {"ligand": "dmae", "binds": "by 2 of its 2 possible donor atoms", "distances_Å": {"Ba–O": 2.341, "Ba–N": 2.878}, "sum_of_those_bonds'_orders": 0.37, "ligand's_intrinsic_charge_e": -0.94, "ligand's_Bader_charge_e": -0.77, "electronic_energy_to_part_the_unrelaxed_fragments_kJ_per_mol": 446, "their_relaxation_afterwards_kJ_per_mol": {"the rest": -7, "the ligand": -32}}, "ceilings_on_the_rate": {"method": "A rough ceiling, as no path was searched: the equilibrium constant, times the rate at which the two products would rejoin if every collision of hard spheres 5 Å across did so, and at most kT/h. A barrier to rejoining, a change of spin or the need to line up makes the real rate lower, perhaps by powers of ten. It's the forward rate alone, in the high-pressure limit, so a small molecule at a reactor's pressure can be far slower, and a surface far faster. The rates aren't checked against measurements, and an error of 10 kJ/mol changes one 8-fold at 300 °C. The methods share their entropies, whose error can be tenfold too, and isn't in the spread.", "200 °C": {"log10_of_the_rate_per_s": {"ωB97M-V": -27.4, "PBE0-D3(BJ)": -23.3, "r²SCAN-D4": -22.1, "ωB97M(2)": -26.2, "CCSD(T)": -27.2}, "spread_across_methods_in_powers_of_ten": 5.3, "in_ωB97M-V": {"set_by": "the products' parting", "ΔH_kJ_per_mol": 436, "log10_of_the_prefactor_of_exp(−ΔH/RT)_per_s": 20.8}}, "300 °C": {"log10_of_the_rate_per_s": {"ωB97M-V": -18.9, "PBE0-D3(BJ)": -15.5, "r²SCAN-D4": -14.5, "ωB97M(2)": -17.9, "CCSD(T)": -18.7}, "spread_across_methods_in_powers_of_ten": 4.3, "in_ωB97M-V": {"set_by": "the products' parting", "ΔH_kJ_per_mol": 435, "log10_of_the_prefactor_of_exp(−ΔH/RT)_per_s": 20.8}}, "400 °C": {"log10_of_the_rate_per_s": {"ωB97M-V": -12.9, "PBE0-D3(BJ)": -10.0, "r²SCAN-D4": -9.2, "ωB97M(2)": -12.0, "CCSD(T)": -12.8}, "spread_across_methods_in_powers_of_ten": 3.7, "in_ωB97M-V": {"set_by": "the products' parting", "ΔH_kJ_per_mol": 434, "log10_of_the_prefactor_of_exp(−ΔH/RT)_per_s": 20.8}}}, "species": [{"species": "Ba(dmae)2", "name": "bis(2-dimethylaminoethoxo)barium", "formula": "C8H20BaN2O2", "spin": "singlet", "starts_relaxed": {"by the learned potential": 32, "by DFT, until clearly higher": 3}, "in_PBE0-D3(BJ)": {"bonds_to_the_centre": [{"ligand": "dmae", "count": 2, "binds": "by 2 of its 2 possible donor atoms", "distances_Å": {"Ba–O": 2.341, "Ba–N": 2.878}, "sum_of_those_bonds'_orders": 0.37, "ligand's_intrinsic_charge_e": -0.94}], "angles_degrees": {"N–Ba–N": [123], "N–Ba–O": [65, 83], "O–Ba–O": [111]}, "centre's_charge_e": {"intrinsic": 1.88, "Bader": 1.55}, "dipole_moment_D": 4.6, "highest_filled_level_eV": -5.62, "orbital_gap_eV": 4.86, "zero_point_energy_kJ_per_mol": 750.8, "entropy_at_298_K_J_per_mol_K": 548, "strongest_harmonic_infrared_bands_[cm⁻¹,km/mol]": [[1164, 347], [2897, 334], [2905, 131], [2940, 234], [2968, 419]], "atoms_Å": "Ba 0.000 0.000 0.000; O -0.950 -2.012 -0.727; C -1.859 -2.150 -1.742; C -2.341 -0.799 -2.269; N -1.239 0.109 -2.595; C -1.748 1.437 -2.889; C -0.434 -0.397 -3.687; H -2.770 -2.697 -1.432; H -1.452 -2.739 -2.587; H -2.931 -0.305 -1.491; H -2.999 -0.938 -3.146; H -2.258 1.829 -2.007; H -0.919 2.107 -3.131; H -2.441 1.435 -3.744; H 0.003 -1.359 -3.418; H 0.374 0.305 -3.907; H -1.022 -0.532 -4.610; O -1.668 1.552 0.537; C -2.702 1.350 1.412; C -2.767 -0.098 1.899; N -1.480 -0.587 2.397; C -1.545 -2.015 2.649; C -1.053 0.135 3.578; H -2.641 2.021 2.290; H -3.692 1.563 0.964; H -3.040 -0.742 1.058; H -3.548 -0.211 2.672; H -0.580 -2.371 3.020; H -1.764 -2.534 1.715; H -2.310 -2.269 3.399; H -1.775 0.041 4.406; H -0.094 -0.257 3.924; H -0.935 1.194 3.349"}}, {"species": "Ba(dmae)", "name": "(2-dimethylaminoethoxo)barium", "formula": "C4H10BaNO", "spin": "doublet", "⟨S²⟩_in_ωB97M-V": 0.75, "starts_relaxed": {"by the learned potential": 24, "by DFT, until clearly higher": 1}, "in_PBE0-D3(BJ)": {"bonds_to_the_centre": [{"ligand": "dmae", "count": 1, "binds": "by 2 of its 2 possible donor atoms", "distances_Å": {"Ba–O": 2.25, "Ba–N": 2.882}, "sum_of_those_bonds'_orders": 0.41, "ligand's_intrinsic_charge_e": -0.99}], "angles_degrees": {"N–Ba–O": [64]}, "centre's_charge_e": {"intrinsic": 0.99, "Bader": 0.8}, "centre's_intrinsic_spin_population": 0.95, "dipole_moment_D": 2.72, "highest_filled_level_eV": -2.87, "orbital_gap_eV": 1.68, "zero_point_energy_kJ_per_mol": 375.8, "entropy_at_298_K_J_per_mol_K": 405, "strongest_harmonic_infrared_bands_[cm⁻¹,km/mol]": [[1161, 194], [1491, 110], [2940, 70], [2968, 141], [2981, 237]], "atoms_Å": "Ba 0.000 0.000 0.000; O -1.113 1.213 1.533; C -0.739 2.306 2.280; C 0.778 2.456 2.306; N 1.365 2.346 0.969; C 2.815 2.318 1.047; C 0.926 3.425 0.100; H -1.074 2.230 3.327; H -1.193 3.235 1.895; H 1.200 1.643 2.907; H 1.070 3.407 2.783; H 3.136 1.481 1.670; H 3.241 2.188 0.050; H 3.223 3.244 1.477; H -0.158 3.397 -0.019; H 1.385 3.314 -0.885; H 1.204 4.412 0.499"}}, {"species": "dmae", "name": "2-dimethylaminoethoxyl radical", "formula": "C4H10NO", "smiles": "CN(C)CC[O]", "spin": "doublet", "⟨S²⟩_in_ωB97M-V": 0.758}], "run_times": ["search over shapes, conformers and spins, with the learned potential OrbMol-v2, 3 runs (16 to 33 atoms): 28 to 123 s each on 4 vCPUs (AMD EPYC, Intel Xeon).", "PBE0-D3(BJ) relaxations and vibrations, in the DFT code (33 atoms): 748 s on 16 vCPUs (AMD EPYC).", "single points in four functionals, with PBE0's charges and bond orders, in the DFT code (33 atoms): 272 s on 16 vCPUs (AMD EPYC).", "PBE0-D3(BJ) relaxations and vibrations, in the DFT code (17 atoms): 248 s on 8 vCPUs (AMD EPYC).", "single points in four functionals, with PBE0's charges and bond orders, in the DFT code (17 atoms): 426 s on 8 vCPUs (AMD EPYC).", "PBE0-D3(BJ) relaxations and vibrations, in the DFT code (16 atoms): 90 s on 4 vCPUs (AMD EPYC).", "single points in four functionals, with PBE0's charges and bond orders, in the DFT code (16 atoms): 119 s on 4 vCPUs (AMD EPYC).", "PBE0 single points without and with spin–orbit coupling, in the DFT code (33 atoms): 31 s on 16 vCPUs (AMD EPYC).", "CCSD(T) in a triple-zeta basis, and MP2 in a quadruple-zeta one, in the DFT code (33 atoms): 73 s on one H200.", "PBE0 single points without and with spin–orbit coupling, in the DFT code (17 atoms): 105 s on 8 vCPUs (AMD EPYC).", "CCSD(T) in a triple-zeta basis, and MP2 in a quadruple-zeta one, in the DFT code, in which at least one calculation stopped for want of memory (17 atoms): 474 s on 16 vCPUs (AMD EPYC).", "CCSD(T) in a triple-zeta basis, and MP2 in a quadruple-zeta one, in the DFT code (17 atoms): 1,555 s on 32 vCPUs (AMD EPYC).", "PBE0 single points without and with spin–orbit coupling, in the DFT code (16 atoms): 62 s on 4 vCPUs (AMD EPYC).", "CCSD(T) in a triple-zeta basis, and MP2 in a quadruple-zeta one, in the DFT code (16 atoms): 837 s on 16 vCPUs (AMD EPYC).", "PBE0-D3(BJ) single points of the two unrelaxed fragments, in the DFT code (17 atoms): 40 s on 8 vCPUs (AMD EPYC)."]}